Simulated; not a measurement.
{"formula": "ZnVO(SeO3)2", "space_group": "P2_1/c", "property": "magnetic ordering temperature, exchange couplings and magnons", "method": {"name": "r²SCAN+U (U = 1 eV on V) fit to collinear orders' energies, with a classical Monte Carlo", "program": "The DFT code and UppASD 6.0.2", "known_error": "On oxides and fluorides with a U it was mostly too low, and came within a quarter of the measured ordering temperature for 7 of 9 in our first test but only 1 of 11 in a second, where it gave 0.1 to 2 times the measured one, and it was far too high for a ferromagnetic iodide."}, "notes": ["These values belong to the calculated collinear order, which may well not be the real one, and another order would have others.", "The couplings are from the energies of collinear orders, with the relaxed crystal held. 21 runs were made, in cells of up to 88 atoms. The k-meshes have 9 to 18 points.", "The model leaves out anisotropy, which can hold a collinear order against a small gain.", "The Curie–Weiss temperature is much rougher than an ordering temperature, and can have the wrong sign where couplings compete.", "A coupling's neighbours are the number of such pairs that an atom of its first site has, on average.", "With the same couplings, quantum spins S would have mean-field and Curie–Weiss temperatures (S + 1)/S times as large as these classical ones.", "With a U the couplings and magnons may still be too strong. Classical spins order too low, which can hide that in the temperature.", "The remaining notes are on the crystal's structure and ground state.", "r²SCAN+U can choose the wrong magnetic order, or give one to a crystal that really has none.", "A U can give moments to a compound with one d electron that really has none, as it does the metal SrVO₃, and VO₂, whose ions really pair."], "caution": "Some of these results are doubtful; see the notes after them.", "structure": {"cell": {"a": 7.444, "b": 12.549, "c": 7.749, "beta": 120.95}, "sites": [["Zn", "4e", 0.2148, 0.008, 0.0108], ["V", "4e", 0.4652, 0.7457, 0.223], ["Se", "4e", 0.0343, 0.2324, 0.1072], ["Se", "4e", 0.3402, 0.0103, 0.659], ["O", "4e", 0.0297, 0.0952, 0.0731], ["O", "4e", 0.1643, 0.7264, 0.1207], ["O", "4e", 0.185, 0.0362, 0.7499], ["O", "4e", 0.2346, 0.2353, 0.572], ["O", "4e", 0.4418, 0.5953, 0.7142], ["O", "4e", 0.4689, 0.7307, 0.0174], ["O", "4e", 0.4992, 0.5926, 0.3094]], "relaxed_in": "r²SCAN+U (U = 1 eV on V)", "starting_structure": "a measured one from the Crystallography Open Database"}, "values": {"curie_temperature_K": null, "mean_field_temperature_K": null, "curie_weiss_temperature_K": -0.95, "model_keeps_the_order": false, "magnon_bandwidth_meV": null, "mean_spins_with_what_they_induce_μB": {"V": 1.0}, "chief_couplings": [{"pair": "V–V", "distance_Å": 3.88, "neighbours": 2, "spins": "half opposed", "J_meV": 0.17}, {"pair": "V–V", "distance_Å": 6.29, "neighbours": 2, "spins": "half opposed", "J_meV": 0.04}, {"pair": "V–V", "distance_Å": 6.39, "neighbours": 2, "spins": "half opposed", "J_meV": -0.33}]}, "ground_state": {"method": "r²SCAN+U", "program": "dft", "energy_above_hull_meV_per_atom": 0, "magnetic_order": "ferrimagnetic", "kind_of_order_is_decided_in_this_method": false}, "notes_on_the_results": {"notes": ["They are fitted to E = −Σ J e·e over pairs of unit vectors, so a positive J favours parallel spins. There are 7 couplings, out to 7.4 Å, which take in those of longer bonds. Of the couplings, 4 are too small to tell from none, and taken as none. The fit misses the energies by 0.02 meV per spin, where those energies span 1.1 meV per spin. So large a misfit could hide weak couplings that matter, so the results are rough. One of the orders lies 0.57 meV per spin below the calculated order.", "All of one atom's couplings add up to: V 0.00 meV. In such a sum each counts as positive where it favours this order. In the model, parallel spins lie 0.12 meV per spin above this order, with the structure held.", "Cooled in UppASD, the model ends in another collinear order, 0.54 meV per spin below this order. In that state the V–V pairs at 3.88 Å that are opposed in this order have a mean cosine of +1.00, and the V–V pairs at 6.39 Å that are parallel in this order have a mean cosine of −1.00.", "In a classical Monte Carlo (UppASD) the cooled state orders at 2.6 K, against 4.2 K in mean field. Since that state isn't the collinear order that was calculated, neither of its temperatures is given as a value. In a ferrimagnet the Curie–Weiss temperature describes only the susceptibility far above the transition, and says little about the transition itself.", "The remaining notes are on the crystal's structure and ground state.", "The magnetic order is undecided, since the lowest states are too close to rank with confidence.", "The gap depends on the order: in r²SCAN+U and on the same k-points, another state, with opposed spins and no net moment, has a gap that is 0.09 eV wider."]}, "run_times": {"this_property": ["r²SCAN+U single point, 21 runs (spin-polarised): from 24 s (44 atoms, 18 k-points) to 72 s (88 atoms, 12 k-points) on 16 vCPUs (AMD EPYC), summing to 14 min.", "UppASD, classical Heisenberg Monte Carlo temperature scan with the model's ground state (4 spins and 12 couplings per cell, supercells of some thousands of spins): 24 s on 16 vCPUs (AMD EPYC).", "Together these used 3.9 vCPU-hours."]}}